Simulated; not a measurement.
{"formula": "Mg2NiAg", "space_group": "P4/mmm", "property": "Bader charges", "method": {"name": "r²SCAN, with Bader's analysis of the density", "program": "our DFT code", "known_error": "In our tests on over 100 crystals, our DFT code's and VASP's mean charges of an element differed by 0.01 e in the median, and by about 0.3 e at most, in perchlorates, where our DFT code's match a calculation with all the electrons."}, "notes": ["A Bader charge is not an oxidation state: in a salt it's usually smaller, and in an alloy it also counts how the atoms share the space.", "Our own script averages the atoms' charges, and gives any maximum of the density on a bond between two like atoms of a non-metal or metalloid to those atoms.", "Electrons between the atoms, as in an electride, count as an atom's unless the density has a maximum there."], "caution": "The crystal's structure or ground state is in some doubt; see the notes after the results.", "structure": {"cell": {"a": 4.497, "c": 3.149}, "sites": [["Mg", "2e", 0, 0.5, 0.5], ["Ni", "1a", 0, 0, 0], ["Ag", "1c", 0.5, 0.5, 0]], "relaxed_in": "r²SCAN", "starting_structure": "a calculated one from the Alexandria database"}, "values": {"mean_charges_e": {"Mg": 1.56, "Ni": -1.52, "Ag": -1.6}, "mean_basin_volumes_Å3": {"Mg": 5.8, "Ni": 24.6, "Ag": 27.5}}, "ground_state": {"method": "r²SCAN", "program": "our DFT code", "energy_above_hull_meV_per_atom": 86, "magnetic_order": "ferromagnetic", "kind_of_order_is_decided_in_this_method": false}, "notes_on_the_results": {"notes": ["The remaining notes are on the crystal's structure and ground state.", "Another structure of this formula, one built by analogy with a form of Mg₂PdAg, in space group P4/mmm too but with its atoms arranged differently, lies 42 meV per atom below the crystal.", "The magnetic order is undecided, since the lowest states are too close to rank with confidence. DFT often gives a metal weak moments that the real one lacks, so this one's may not be real."]}, "run_times": {"this_property": ["Our DFT code, r²SCAN single point with Bader charges (4 atoms, 3,328 k-points, spin-polarised): 94 s on 4 vCPUs (Intel Xeon)."]}}